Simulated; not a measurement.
{"formula": "MgHgZn2S4", "space_group": "I-42m", "property": "point defect", "of": {"defect": "Mg on Zn's site"}, "method": {"name": "DD-RSH-CAM supercell at one k-point, with the atoms held where r²SCAN left them after a search in PBEsol, and corrected for its size", "program": "VASP 6.6.1, with our DFT code for the band gap and the permittivities, and pydefect 0.10.1 for the correction"}, "notes": ["An electron that might trap itself beside it wasn't sought. This Mg has no valence electron left to give once the defect's charge is 0, so at +2 the further holes are on the host's atoms. Only the nearest neighbours are listed, so longer bonds may be left out.", "The remaining notes are on the crystal's structure and ground state.", "The gap in r²SCAN is typically 20 to 30% too narrow, by our tests."], "caution": "Some of these results are doubtful; see the notes after them.", "values": {"host_band_gap_eV": 3.3, "stable_charges": [2, 0], "further_charges_may_be_stable": true, "transition_levels": [{"charges": "+2/0", "above_valence_band_eV": 0.11, "below_conduction_band_eV": 3.19}]}, "structure": {"cell": {"a": 5.544, "c": 11.337}, "sites": [["Mg", "2a", 0, 0, 0], ["Hg", "2b", 0, 0, 0.5], ["Zn", "4d", 0, 0.5, 0.25], ["S", "8i", 0.2406, 0.2406, 0.1358]], "relaxed_in": "r²SCAN", "starting_structure": "a calculated one from the Alexandria database"}, "ground_state": {"method": "r²SCAN", "program": "our DFT code", "energy_above_hull_meV_per_atom": 31, "magnetic_order": "none"}, "notes_on_the_results": {"notes": ["Charges from +2 to −2 were calculated, in a supercell of 48 atoms whose images lie 10.4 Å apart. There, at one mean-value k-point, away from Γ, VASP relaxed 16 defect structures with PBEsol, and then, with r²SCAN, the best at each charge that the defect held. A relaxation stops, often at its first step in the second functional, once it is predicted to gain under 4 meV more in the first or 8 meV in the second, and that gain is counted. One that runs out of steps may have up to 50 meV left. The size correction (after Kumagai and Oba) uses a static permittivity of 9.9.", "VASP then ran DD-RSH-CAM on two of the defect's structures and on the perfect cell, with the atoms held. Those are the states that were stable in r²SCAN or might become so, and the hybrid hasn't tested any other charge. The valence-band top is the perfect cell's highest level, moved by r²SCAN's step from its k-point to the true top, and the gap of 3.3 eV is DD-RSH-CAM's by our DFT code. These values leave out spin–orbit coupling, which hardly changes the ground state's gap. DD-RSH-CAM's share of exact exchange falls from 100% at short range to 18% at long range, which is the inverse of the crystal's electronic permittivity, and is half way between at 0.4 Å.", "As the Fermi level rises through the gap, the defect's charge goes from +2 to 0. (+2/0) lies 0.11 eV above the valence-band top and 3.19 eV below the conduction-band bottom. It takes more than one electron at once, and there the charge +1 lies at most 0.11 eV higher (which is what a free hole adds to the charge of 0), so the size of any negative U isn't known. No negative state was found to be stable in the gap.", "Counting from the valence-band top, the study from r²SCAN's energies, in HSE06's gap of 2.7 eV, has no level in the gap.", "At a charge of 0, it has 4 S at 2.45 Å, where Zn had 4 S at 2.35 Å. At a charge of +2, it has 4 S at 2.34 to 2.47 Å, where Zn had 4 S at 2.35 Å, and lies 0.6 Å off the site, and 2 S atoms have moved 0.8 to 1.0 Å off their sites, and two S have formed a bond of 2.13 Å.", "That near the valence-band top, and at so high a charge, (+2/0) may not lie in the gap at all, given the error of the correction for the cell's size."], "on_the_method": {"known_error": "This sort of defect wasn't checked systematically, but donors' levels deeper than 0.1 eV were 0.4 eV from measured ones on average, and anion vacancies' 0.2 eV."}}, "run_times": {"this_property": ["Our DFT code, r²SCAN DFPT permittivity and Born charges with their ground state (8 atoms, 5×5×5 k-mesh, further k-points of its own for the field's response): 11 s on 16 vCPUs (AMD EPYC).", "Our DFT code, RPA@r²SCAN dielectric matrix at one q-point with its ground state (8 atoms, 4 k-points, 727 empty bands, 150 eV screening cutoff): 13 s on 16 vCPUs (AMD EPYC).", "Our DFT code, DD-RSH-CAM single point (8 atoms, 75 k-points): 35 s on 16 vCPUs (AMD EPYC).", "Our DFT code, r²SCAN single point (8 atoms, 75 k-points): 6 s on 4 vCPUs (AMD EPYC).", "Our DFT code, HSE06 single point (8 atoms, 75 k-points): 24 s on 16 vCPUs (AMD EPYC).", "Our DFT code, r²SCAN single point with band energies (8 atoms, 147 k-points, bands at 4 k-points): 8 s on 4 vCPUs (AMD EPYC).", "Our DFT code, r²SCAN DFPT Γ-point phonons, permittivity and Born charges with their ground state (8 atoms, 5×5×5 k-mesh, further k-points of its own for the field's response): 35 s on 16 vCPUs (AMD EPYC).", "pydefect, finite-size charge corrections, 16 runs: 2 to 4 s each on 4 vCPUs (AMD EPYC), summing to 43 s.", "Its runs, timed or not, include those on the perfect crystal, and the semilocal search for the defect's structures."]}}